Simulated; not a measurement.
{"formula": "La6Mg23Sb", "space_group": "Fm-3m", "property": "pair of antisites", "of": {"defect": "La and Mg on each other's sites", "charge": 0}, "method": {"name": "r²SCAN supercell, relaxed in a fixed cell", "program": "dft", "known_error": "It wasn't checked against measurement; in our tests larger cells changed it by up to 0.52 eV, and may change it by more where the two atoms aren't neighbours or leave their sites."}, "notes": ["Two nearby atoms of unlike elements, from among La, Mg and Sb, were exchanged in a supercell of 60 atoms that repeats every 10.4 Å, and all atoms were relaxed in the fixed cell.", "An element's sites are numbered in the order in which the structure lists them.", "The values leave out spin–orbit coupling."], "values": {"energy_to_exchange_two_nearby_atoms_eV": 1.86}, "structure": {"cell": {"a": 14.712}, "sites": [["La", "24e", 0.2832, 0, 0], ["Mg", "4a", 0, 0, 0], ["Mg", "24d", 0, 0.25, 0.25], ["Mg", "32f", 0.1239, 0.1239, 0.1239], ["Mg", "32f", 0.328, 0.328, 0.328], ["Sb", "4b", 0.5, 0.5, 0.5]], "relaxed_in": "r²SCAN", "starting_structure": "a measured one from the Crystallography Open Database"}, "ground_state": {"method": "r²SCAN", "program": "dft", "energy_above_hull_meV_per_atom": 0, "magnetic_order": "none"}, "notes_on_the_results": {"notes": ["The cheapest pair is La–Mg3 (3.48 Å), whose exchange takes 1.86 eV.", "The mean distance to the atoms that were nearest to each site goes from 3.43 to 3.40 Å with Mg on La's site (1 La, 3 Mg and 1 Sb, which end at 2.88 to 3.64 Å) and from 3.27 to 3.43 Å with La on Mg3's site (8 Mg and 2 La, which end at 3.30 to 3.64 Å). Those atoms are each site's nearest before the swap, and needn't be so afterwards.", "A learned potential (PET-OMat) gave DFT its first guesses, and found no other low minimum by pushing the atoms around this pair, leaving aside any in which it goes back. Also relaxed: La–Mg4 (3.64 Å), 0.01 eV higher; Mg4–Sb (4.38 Å), 0.10 eV higher; Mg2–Sb (5.20 Å), 0.37 eV higher; La–Mg2 (3.71 Å), 0.46 eV higher; Mg3–Sb (6.10 Å), 0.54 eV higher; La–Mg1 (4.17 Å), 0.56 eV higher. Part of that comparison is only on the relaxation's coarser k-points. Further pairs were relaxed only with that potential, which puts La–Sb (3.19 Å) higher, though it can misrank them, but can't rule out Mg1–Sb (7.36 Å)."]}, "run_times": {"this_property": ["The learned potential PET-OMat, relaxations of a supercell with an antisite pair (60 atoms, 9 defect positions): 60 s on 16 vCPUs (AMD EPYC).", "r²SCAN relaxation in a fixed cell, 8 runs (60 atoms, 18 k-points): from 55 s (4 steps) to 1.8 min (5 steps) on 16 vCPUs (AMD EPYC), summing to 9.8 min.", "r²SCAN single point, 4 runs: from 35 s (30 atoms, 192 k-points) to 4.4 min (60 atoms, 96 k-points) on 16 vCPUs (AMD EPYC), summing to 11 min.", "r²SCAN single point (30 atoms, 36 k-points): 58 s on 4 vCPUs (Intel Xeon).", "Together these used 6.0 vCPU-hours.", "Its runs, timed or not, include those on the perfect crystal."]}}